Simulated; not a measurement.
{"property": "migration barrier, by several methods", "host": "MoS2", "host_structure": "bulk 2H", "defect": "interstitial Fe", "charge": 0, "unpaired_electrons": 2, "definition": "The highest point of the lowest path that was found on which the guest can travel without end in at least one direction, counted from the defect's lowest form (a form is a relaxed local minimum), at a fixed charge and spin. As for diffusion in equilibrium, the path needn't pass through that form, though a guest that starts there has to get out of it first. The guest may take a host atom's site while that atom stays beside it (within 3.3 Å for the lowest form, unless the path has a lower one, and about 4.7 Å on the way, or 0.3 Å more in the larger cell). It leaves out the energy to form the defect, and any trapping at others. That path is r²SCAN's, for travel within the (0 0 1) plane. A rough first look in r²SCAN tried the charges +3, +2, +1 and 0, and set aside +3, for which it had no lowest form that held its carriers. This one was taken as the lowest of the rest over part of the gap. It needn't be the stable one at a given Fermi level.", "in_every_method": "The structures are r²SCAN's, in fixed supercells on the host's measured lattice (Physical Review B 65, 092105, 2002), and the other methods' values are at those. A method shares the doubts of those that it builds on. There is no zero-point, thermal or spin–orbit term, and the two functionals have no added dispersion term. The number of unpaired electrons is held.", "check_against_measurements": "Only the two functionals were set against measurements of anything like this defect. The search can miss a lower form or path, which no later method would mend, and a measured barrier can include trapping or be along a harder direction.", "methods": [{"method": "r²SCAN", "program": "dft", "how": "Plane-wave PAW DFT, on the host's measured lattice (Physical Review B 65, 092105, 2002), with the supercell fixed and all atoms free, but for one far atom in each layer, whose two coordinates along the layer were fixed to keep the layers in register. Forms were relaxed from many starts and joined by climbing-image elastic bands, in r²SCAN at 420 eV, in 72 sites with one mean-value k-point. The search then went on from its low forms and hops in 192 sites with one mean-value k-point. In all it took 211 relaxations and 151 bands in r²SCAN. r²SCAN's barrier is from single points on the deciding structures, at 520 eV with 2×2×2 k-points. Those runs were made earlier, and aren't among the times below.", "known_error": "It missed 10 loosely measured barriers of interstitials, most in nitrides, by 0.43 eV on average (at worst 1.15 too low).", "doubts": ["Some of these results are doubtful; see the notes after them."], "barrier_eV": 0.63, "notes_on_the_results": {"doubts": ["By the program's test, r²SCAN's top is a crossing of two electronic states, and not a smooth saddle.", "In r²SCAN, at the highest saddle, 1.0 electrons are in levels that lie above the host's conduction edge or under 0.15 eV below it, so they may be the host's, and the defect may not hold this charge there."]}}, {"method": "HSE06", "program": "dft", "how": "r²SCAN's value, plus the change from r²SCAN to HSE06 in self-consistent single points, in 72 sites at 520 eV with one mean-value k-point.", "known_error": "With its own structures it did about as well as r²SCAN on those.", "doubts": ["Some of these results are doubtful; see the notes after them."], "barrier_eV": 0.28, "notes_on_the_results": {"doubts": ["In earlier runs, with structures that HSE06 relaxed itself, its barrier was 0.41 eV, so r²SCAN's may not suit this or the later methods."]}}, {"method": "RPA+ on r²SCAN's orbitals", "program": "dft", "how": "r²SCAN's value, plus the change from r²SCAN to exact exchange with random-phase correlation and a local short-range correction, evaluated once on r²SCAN's orbitals. That is for the whole cell of 72 sites at 500 eV, without the cores' correlation, at the one k-point (½, ½, 0).", "known_error": "It wasn't checked on this sort of defect, and was no nearer than r²SCAN to other guests' measured barriers. Another k-point moved its change by up to 0.24 eV in a test with a small gap, and by 0.03 or less in four others.", "doubts": ["Some of these results are doubtful; see the notes after them."], "barrier_eV": 0.51, "each_run_with_its_scf": ["38.9 minutes on 32 vCPUs, with 30 GiB", "45.1 minutes on 32 vCPUs, with 30 GiB"], "notes_on_the_results": {"doubts": ["r²SCAN's gap at that k-point is only 0.30 eV in one structure, and the RPA is unsure at small gaps."]}}, {"method": "RPA+ on HSE06's orbitals", "program": "dft", "how": "HSE06's value, plus the change from HSE06 to exact exchange with random-phase correlation and a local short-range correction, evaluated once on HSE06's orbitals. That is for the whole cell of 72 sites at 500 eV, without the cores' correlation, at the one k-point (½, ½, 0).", "known_error": "It wasn't checked on this sort of defect, and was no nearer than r²SCAN to other guests' measured barriers. Other k-points moved its change by up to 0.05 eV in five hops in Si and Ge.", "doubts": ["Some of these results are doubtful; see the notes after them."], "barrier_eV": 0.37, "each_run_with_its_scf": ["51.0 minutes on 32 vCPUs, with 39 GiB", "49.6 minutes on 32 vCPUs, with 39 GiB"], "notes_on_the_results": {"doubts": ["HSE06's gap at that k-point is only 0.38 eV in one structure, and the RPA is unsure at small gaps.", "The program warned of gap_may_close, as given below."]}}, {"method": "CCSD(T) embedded in RPA+", "program": "dft", "how": "The value in RPA+ on HSE06's orbitals, plus the change when coupled cluster with singles, doubles and perturbative triples replaces it for 48 electrons on and around 1 Fe and 4 S, in the same cell and at the same k-point. It keeps about 8 to 11 virtual natural orbitals for each occupied one, with an MP2 correction for more. The rest of the crystal stays in RPA+.", "known_error": "It wasn't checked on this sort of defect, and was no nearer than r²SCAN to other guests' measured barriers. A larger region or more virtual orbitals moved it by up to 0.03 eV in five simple closed-shell hops.", "doubts": ["Some of these results are doubtful; see the notes after them."], "barrier_eV": 0.74, "each_run_with_its_scf_and_rpa": ["124.0 minutes on 32 vCPUs, with 41 GiB", "122.5 minutes on 32 vCPUs, with 42 GiB"], "notes_on_the_results": {"doubts": ["The region's orbitals weren't clearly set apart from the rest in both structures, so the two regions may not be alike.", "It changes RPA+ by unusually much, and no larger region or basis confirmed that.", "The program warned of embedding_open_shell_cut and gap_may_close, as given below."]}}], "warnings_in_those_runs": {"gap_may_close": "In an SCF for embedding: The band gap may be spurious or overestimated because this calculation uses exact exchange with too few k-points.", "correlation_precision": "With these settings, the correlated method runs partly below double precision.", "embedding_open_shell_cut": "Energy differences, such as spin gaps, can be wrong by several tenths of an eV."}, "structures": {"about": "r²SCAN's places in the smaller cell, in Å, of the atoms near the change, at the minimum and then at the saddle, where like atoms are paired by nearness. The saddle needn't lie beside the minimum, so the arrows needn't show a single hop, and an atom's periodic image may be nearer to the guest than the place that is shown. A star marks CCSD(T)'s region.", "unit_cell_ang": [[3.169, 0.0, 0.0], [-1.585, 2.744, 0.0], [0.0, 0.0, 12.324]], "supercell_ang": [[9.507, 5.489, 0.0], [0.0, -10.978, 0.0], [0.0, 0.0, -12.324]], "atoms": ["Fe* 0.00 0.00 0.00 → 1.20 0.74 0.39", "S* -0.01 -0.06 2.09 → -0.01 -0.05 2.03", "S* -1.59 -0.98 -1.09 → -1.59 -0.96 -1.09", "S* 0.00 1.87 -1.09 → 0.00 1.82 -1.10", "S* 1.59 -0.98 -1.10 → 1.62 -0.96 -1.09", "S 1.56 2.69 2.02 → 1.58 2.67 1.99", "S 3.15 -0.06 2.02 → 3.14 -0.03 1.99", "S 3.17 1.79 -1.10 → 3.15 1.77 -1.11", "Mo 0.00 -0.04 -2.71 → -0.01 -0.05 -2.66"]}, "run_times": ["r²SCAN single point, in the DFT code, 2 runs (73 atoms): 30 to 32 s each on 16 vCPUs (AMD EPYC).", "HSE06 single point, in the DFT code, 2 runs (73 atoms): 262 to 271 s each on 16 vCPUs (AMD EPYC).", "RPA+ single point on r²SCAN's orbitals, in the DFT code, 2 runs (73 atoms): 2,336 to 2,708 s each on 32 vCPUs (AMD EPYC).", "RPA+ single point on HSE06's orbitals, in the DFT code, 2 runs (73 atoms): 2,977 to 3,061 s each on 32 vCPUs (AMD EPYC).", "CCSD(T) within RPA+ single point on HSE06's orbitals, in the DFT code, 4 runs (73 atoms): 6,675 to 7,444 s each on 32 vCPUs (AMD EPYC)."]}